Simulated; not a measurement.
{"formula": "SrFeNiAs2", "space_group": "I-4m2", "property": "plasma frequency and Fermi velocity", "method": {"name": "r²SCAN", "program": "The DFT code and BoltzTraP2 26.3.1", "known_error": "In our tests on 28 metals, its plasma frequencies missed the measured ones by 13% in the median and were mostly too high, most of all in the magnets Fe and FeSn, at 1.7 and 2.6 times the measured."}, "notes": ["BoltzTraP2 interpolated the bands from 207 irreducible k-points. The sums over the Fermi surface are at 300 K, without spin–orbit coupling, averaged over magnetic domains. The plasma frequency is Drude's, unscreened. All electrons are taken to have one mean free path λ, which isn't calculated. Correlations that make electrons heavier are left out.", "These are the figures of the magnetic order that is given, and can change much with that order.", "The remaining notes are on the crystal's structure and ground state.", "r²SCAN can give a metal moments that are too large, or that the real one lacks, and can choose the wrong order."], "structure": {"cell": {"a": 4.017, "c": 11.758}, "sites": [["Sr", "2a", 0, 0, 0], ["Fe", "2c", 0, 0.5, 0.25], ["Ni", "2d", 0, 0.5, 0.75], ["As", "4e", 0, 0, 0.3563]], "relaxed_in": "r²SCAN", "starting_structure": "a calculated one from the Open Quantum Materials Database"}, "values": {"plasma_frequency_eV": 2.3, "rms_fermi_velocity_1e5_m_per_s": 2.88, "resistivity_times_mean_free_path_1e-16_ohm_m2": 27.8, "lowest_plasma_frequency_eV": 1.45, "highest_plasma_frequency_eV": 2.62, "resistivity_times_mean_free_path_along_best_axis_1e-16_ohm_m2": 21.5, "resistivity_times_mean_free_path_along_worst_axis_1e-16_ohm_m2": 67.6}, "ground_state": {"method": "r²SCAN", "program": "dft", "energy_above_hull_meV_per_atom": 0, "magnetic_order": "antiferromagnetic"}, "notes_on_the_results": {"notes": ["The plasma frequency is 2.62 eV in the ab plane and 1.45 along c, with a root mean square of 2.30. On their own k-mesh, these sums have 0.46 states per eV and atom at the Fermi level.", "The resistivity times λ is 21.5 × 10⁻¹⁶ Ω m² in the ab plane and 67.6 along c, with a harmonic mean of 27.8."]}, "run_times": {"this_property": ["r²SCAN single point with band energies, 3 runs (10 atoms, 560 k-points, spin-polarised): from 29 s (bands at 80 k-points) to 61 s (bands at 320 k-points) on 16 vCPUs (AMD EPYC), summing to 2.3 min.", "BoltzTraP2, band interpolation and Boltzmann transport, 2 runs (10 atoms, 8 bands): 4 s (80 irreducible k-points) and 4 s (207 irreducible k-points) on 4 vCPUs (AMD EPYC).", "Together these used 37 vCPU-minutes."]}}